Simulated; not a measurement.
{"material": "amorphous Nb₃₅La₃₄Zr₃₁ oxide", "family": "amorphous high-κ oxides", "design": {"base": "La", "second": "Nb", "second_percent": 35, "third": "Zr", "third_percent": 31, "fourth": null, "fourth_percent": 0, "nitrogen": 0}, "nominal_atomic_percent": {"La": 11.31, "Nb": 11.65, "O": 66.72, "Zr": 10.32}, "method": "The learned potential PET-MAD-S 1.6 cooled 6 melts of about 99 atoms (starting temperature 3800 to 4400 K) at 83 to 98 K/ps, with its pressure corrected to DFT's, to 45% of their starting temperature, and then to 300 K in a few ps. r²SCAN+rVV10 then relaxed each glass's atoms and volume at 0 K. Springs kept the hot anions from pairing. So fast a quench leaves more disorder than a real glass has, and the composition may really crystallise or unmix. VASP then calculated the cells in r²SCAN+rVV10 at one k-point, without spin. A cell counts as relaxed if no force is over 0.15 eV/Å. A learned potential proposes how the ions follow a strain or a field, and directions in which it slides are pinned. That can leave one cell's modulus a fifth too high. The moduli are Voigt's averages, an upper bound. Neighbours are counted within 1.32 times the cation's usual distance to its three nearest anions, and their means are over the cations. The mean bond length averages each kind of bond's median. The formation energy is from the elements' crystals and molecules, whose runs had their own cutoff and k-meshes, with no correction. The electrons' responses are plain r²SCAN's. The spectrum is of independent electrons on a finer mesh, with the empty bands raised by HSE06's shift. Tauc's line is fitted where α is 30,000 to 200,000 per cm, and no gap is given where it ends well below the cells' lowest transitions. The index is at 633 nm, from ε∞ in a finite field, with that spectrum's dispersion.", "check_against_measurements": {"summary": "Against measurements on dense films and bulk glasses of oxides and oxynitrides, this method's mean error, and its root-mean-square error in a change, were: density 1% low and 5% (45 cases); Young's modulus 18% low and 21% (29 cases); index 1% high and 3% (34 cases); dielectric constant κ 3% low and 37% (76 cases); Tauc gap 13% low and 23% (31 cases, and 1 with no value). Over amorphous materials of all sorts, they were 1% high and 2% for 50 bond lengths, and 1% high and 13% for 53 coordination numbers. No formation energy or thermal conductivity was compared.", "properties": {"density": {"bar": "met", "least_change_taken_as_resolved": "12%"}, "Young's modulus": {"bar": "missed, with an error in a change of 21% (23% among films), against a bar of 11% and 64% for predicting no change", "least_change_taken_as_resolved": "26%"}, "refractive index": {"bar": "missed, with an error in a change of 4.1% among films, against a bar of 3.5% and 19% for predicting no change", "least_change_taken_as_resolved": "7%"}, "dielectric constant κ": {"bar": "missed, with an error in a change of 37% (45% among films), against a bar of 15% and 90% for predicting no change", "least_change_taken_as_resolved": "57%"}, "Tauc gap": {"bar": "missed, with an error in a change of 23%, against a bar of 9% and 39% for predicting no change", "least_change_taken_as_resolved": "26%"}, "mean bond length": {"bar": "missed, with an error in a change of 2.7% among films, against a bar of 2% and 22% for predicting no change", "least_change_taken_as_resolved": "4%"}, "mean coordination number": {"bar": "missed, with an error in a change of 13% (15% among films), against a bar of 10% and 69% for predicting no change", "least_change_taken_as_resolved": "17%"}}}, "known_limit": "In the comparison with measurements, five of nine films with much La or Zr had a calculated κ of 1.6 to 1.8 times the measured one, though two of LaLuO₃ had a third too little. So a rise in κ that comes from adding either may not be real.", "density_g_per_cm3": {"mean": 5.511, "standard_error": 0.041, "cells": 6}, "youngs_modulus_gpa": {"mean": 91.079, "standard_error": 2.3, "cells": 6}, "refractive_index": {"mean": 2.128, "standard_error": 0.003, "cells": 4}, "static_dielectric_constant": {"mean": 23.071, "standard_error": 0.631, "cells": 4}, "tauc_gap_ev": {"mean": 4.614, "standard_error": 0.061, "cells": 4}, "mean_coordination": {"mean": 6.487, "standard_error": 0.074, "cells": 6}, "mean_bond_length_angstrom": {"mean": 2.226, "standard_error": 0.007, "cells": 6}, "formation_energy_ev_per_atom": {"mean": -3.433, "standard_error": 0.004, "cells": 6}, "reuss_lower_bound_on_youngs_modulus_gpa": 79.877, "neighbours": {"La": {"O": {"number": 7.537, "median_distance_angstrom": 2.511}}, "Nb": {"O": {"number": 5.58, "median_distance_angstrom": 1.963}}, "O": {"La": {"number": 1.278, "median_distance_angstrom": 2.511}, "Nb": {"number": 0.975, "median_distance_angstrom": 1.963}, "Zr": {"number": 0.982, "median_distance_angstrom": 2.118}}, "Zr": {"O": {"number": 6.361, "median_distance_angstrom": 2.118}}}, "spectrum": {"note": "Near and below the gap it includes the defect states that so fast a quench leaves.", "photon_energy_ev": [3.6, 4.1, 4.6, 5.1, 5.6, 6.1, 6.6, 7.1, 7.6], "epsilon_2": [0.0, 0.0, 0.016, 0.461, 1.756, 3.407, 4.459, 5.226, 5.388]}, "notes_on_the_results": {"remarks": ["HSE06's highest filled and lowest empty levels at Γ, which may be a defect's, lie 4.64, 4.78, 4.46, 4.64 eV apart in the cells. It puts the six levels on each side of the gap 1.10 eV further apart, on average, than r²SCAN does.", "Tauc's line is fitted to the cells' mean r²SCAN spectrum of independent electrons, raised by that much, where α is 30,000 to 200,000 cm⁻¹. α first reaches 10,000 cm⁻¹ at 4.80 eV and 100,000 cm⁻¹ at 5.35 eV.", "The cells' own indices are 2.121, 2.127, 2.135, 2.131, and those cells' mean density is 5.477 g/cm³."]}, "run_times": ["melt and quench on the learned potential PET-MAD-S 1.6 (with VASP's single points, to correct its pressure), 6 runs (96 to 102 atoms): 7,508 to 12,985 s each on 4 vCPUs (AMD EPYC).", "r²SCAN+rVV10 relaxation in VASP, 6 runs (96 to 102 atoms): 638 to 3,351 s each on 16 vCPUs (AMD EPYC, Intel Xeon).", "r²SCAN response to a field in VASP, 4 runs (96 to 102 atoms): 2,077 to 5,948 s each on 16 vCPUs (AMD EPYC, Intel Xeon).", "r²SCAN+rVV10 force constants in VASP, 4 runs (96 to 102 atoms): 1,009 to 2,380 s each on 16 vCPUs (AMD EPYC, Intel Xeon).", "r²SCAN+rVV10 elastic constants in VASP, 6 runs (96 to 102 atoms): 1,149 to 2,209 s each on 16 vCPUs (AMD EPYC, Intel Xeon).", "HSE06 levels in VASP, 4 runs (96 to 102 atoms): 482 to 623 s each on 16 vCPUs (AMD EPYC, Intel Xeon).", "r²SCAN optical spectrum in VASP, 4 runs (96 to 102 atoms): 1,052 to 1,597 s each on 16 vCPUs (AMD EPYC, Intel Xeon)."]}